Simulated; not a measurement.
{"material": "amorphous La₈₉Al₁₁ oxide", "nominal_atomic_percent": {"Al": 4.4, "La": 35.6, "O": 60.0}, "how_its_cells_were_made": "The learned potential PET-MAD-S 1.6 cooled 6 melts of about 100 atoms (starting temperature 3600 to 4100 K) at 80 to 270 K/ps, with its pressure corrected to DFT's, to 45% of their starting temperature, and then to 300 K in a few ps. VASP, in r²SCAN+rVV10 without spin, then relaxed each glass's atoms and volume at 0 K. Springs kept the hot anions from pairing. So fast a quench leaves more disorder than a real glass has, and the composition may really crystallise or unmix.", "cell": "Number 6 of 6. One cell's values scatter about the glass's.", "atoms_in_the_cell": {"Al": 4, "La": 36, "O": 60}, "structure": {"method": "A learned potential's quench, last relaxed in r²SCAN+rVV10 by our DFT code.", "cubic_cell_side_angstrom": 11.834, "positions_angstrom": {"Al": [[1.83, 5.7, 3.99], [8.23, 7.17, 6.11], [0.9, 1.34, 0.3], [3.2, 10.12, 4.36]], "La": [[9.37, 9.81, 8.11], [5.82, 8.61, 8.88], [8.9, 7.7, 2.97], [0.77, 8.83, 9.62], [6.28, 1.02, 8.82], [9.4, 7.18, 10.66], [6.99, 9.67, 0.57], [11.83, 3.21, 3.18], [8.6, 3.7, 4.78], [0.51, 0.39, 5.28], [0.07, 4.23, 10.41], [3.04, 6.08, 9.31], [0.16, 10.26, 1.32], [9.38, 0.53, 10.89], [5.84, 6.08, 11.58], [8.6, 4.33, 1.13], [0.29, 0.65, 8.79], [3.62, 10.71, 11.0], [11.15, 6.16, 7.15], [6.11, 1.59, 0.77], [3.43, 4.13, 1.7], [5.93, 4.75, 7.28], [5.83, 5.74, 3.47], [0.05, 8.82, 4.78], [3.03, 0.65, 2.5], [6.48, 9.79, 5.19], [3.7, 8.59, 1.77], [3.58, 11.19, 7.33], [9.05, 0.09, 3.09], [8.62, 3.76, 9.17], [3.14, 7.69, 6.23], [5.47, 1.78, 5.06], [8.85, 0.83, 6.48], [0.49, 6.9, 0.97], [3.27, 2.67, 9.7], [2.39, 3.57, 6.29]], "O": [[10.96, 11.44, 6.98], [5.1, 10.85, 9.19], [6.19, 4.28, 1.39], [7.91, 5.25, 10.79], [4.04, 11.65, 4.62], [10.36, 5.24, 9.12], [2.16, 10.25, 2.96], [4.65, 1.27, 10.84], [7.92, 9.07, 10.19], [4.57, 2.74, 7.63], [1.73, 2.07, 4.25], [1.91, 11.77, 0.51], [9.58, 2.81, 2.59], [10.61, 5.37, 0.4], [7.11, 7.39, 4.73], [7.51, 2.75, 7.32], [6.05, 0.16, 6.6], [11.15, 0.7, 0.7], [3.74, 5.54, 7.0], [10.97, 10.76, 9.81], [8.37, 5.52, 6.72], [1.02, 6.48, 10.48], [7.84, 9.76, 2.8], [11.2, 8.18, 2.69], [4.82, 9.25, 6.78], [4.3, 6.39, 1.69], [7.68, 7.33, 0.97], [10.39, 2.38, 9.73], [0.93, 7.67, 6.98], [10.56, 7.96, 8.7], [11.2, 11.02, 3.53], [1.9, 1.28, 7.13], [7.95, 0.08, 0.91], [10.56, 2.05, 5.17], [10.96, 8.51, 11.75], [8.59, 10.77, 5.38], [4.66, 2.2, 2.61], [1.6, 4.19, 8.5], [2.1, 10.03, 5.73], [5.52, 6.2, 9.19], [1.54, 2.5, 1.45], [1.3, 5.14, 2.4], [1.84, 7.43, 4.12], [4.87, 11.1, 1.22], [8.38, 0.08, 8.73], [4.37, 8.85, 4.05], [7.56, 2.18, 10.75], [0.71, 4.9, 5.14], [7.6, 1.54, 4.35], [2.08, 11.03, 9.2], [1.93, 8.9, 0.28], [5.09, 8.54, 11.51], [7.59, 8.41, 7.19], [6.23, 4.1, 5.02], [3.43, 4.95, 4.13], [3.17, 8.27, 8.84], [9.89, 7.58, 5.53], [1.21, 2.05, 10.58], [8.33, 5.36, 3.21], [3.66, 4.46, 11.12]]}}, "density": {"method": "The volume that VASP's r²SCAN+rVV10 gave after the learned potential's quench.", "known_error": "It was 4% from the measured density (root mean square) in 45 oxide glasses and dense films.", "g_per_cm3": 6.08}, "thermal_conductivity": {"method": "Calculated by the harmonic theory of Allen and Feldman, in r²SCAN+rVV10 without spin, by our plane-wave PAW DFT code. That relaxed the cell's atoms again at its volume, to 0.003 eV/Å, and found its force constants by perturbation theory, at 500 eV and Γ. They were interpolated to 4×4×4 wavevectors, with the long-ranged forces of the Born charges. A mode's diffusivity sums its couplings to the others by the heat flux, and we gave that sum's delta function a Gaussian's standard deviation of 0.8 meV, which is four spacings of the lower half of the modes. The modes have Bose–Einstein statistics, and the structure is frozen at every temperature. Anharmonicity, the long free paths of sound waves, any electrons' heat and a film's interfaces are left out.", "known_error": "It usually reads low, and it failed its check on films. For about 55 bulk oxide glasses at room temperature, it gave a median 0.8 of the measured value, and 0.65 to 1.1 for eight in ten. About a quarter of those were measured as diffusivities, which we multiplied by our own heat capacities. For 19 oxide and nitride films the median was 0.8 too, but that range was 0.5 to 1.6, and it predicted the changes between one laboratory's films no better than assuming none. In–Zn and In–Ga–Zn oxides read 0.45 to 0.75, and no oxide of Hf or Zr could be checked. Other temperatures are nearly unchecked, and the cold values can be much lower still, as Si₃N₄'s was at 100 K.", "at_300_k_w_per_m_k": 0.722, "along_x_y_and_z_at_300_k_w_per_m_k": [0.722, 0.742, 0.702], "by_temperature_w_per_m_k": {"100 K": 0.435, "150 K": 0.563, "200 K": 0.641, "250 K": 0.69, "300 K": 0.722, "400 K": 0.759, "500 K": 0.777, "600 K": 0.788}}, "dielectric_response": {"method": "Perturbation theory in r²SCAN+rVV10 by our DFT code, on a shifted 2×2×2 mesh, with the ions' part from the harmonic modes at Γ. One soft mode can dominate that part in a cell.", "known_error": "These weren't themselves checked against measurements. In 356 oxide cells both constants were a median 2% above those of a method in VASP, whose static constant erred by about 25% against measured oxides. That one was 1.6 to 1.8 times too high for five of nine films with much La or Zr, and only 0.4 to 0.6 of the four highest measured constants, those of Nb₂O₅, SrTa₂O₆, LaLuO₃ and a bismuth borate.", "electronic_dielectric_constant": 4.23, "static_dielectric_constant": 27.9, "mean_born_charges_e": {"Al": 2.55, "La": 4.03, "O": -2.59}}, "notes_on_the_results": {"remarks": ["1 of the 6 melts showed Bragg peaks at first, and ended amorphous only when cooled again, faster."]}, "run_times": ["r²SCAN+rVV10 relaxation, perturbation theory with a field and Allen–Feldman sums in our DFT code (100 atoms): 827 s on 16 vCPUs (AMD EPYC)."]}